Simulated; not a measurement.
{"formula": "Ti2Fe2Rh2InGa", "space_group": "P-4m2", "property": "altermagnetism and spin splitting", "method": {"name": "r²SCAN", "program": "The DFT code and BoltzTraP2 26.3.1", "known_error": "Its classing of a given order agreed with a second analysis for all 137 antiferromagnets in our tests, and r²SCAN overstated the largest splitting by 40% in the one metal that we set against photoemission (Yang et al., arXiv:2405.12575)."}, "notes": ["In the calculated order, spins are opposed in all of the Fe–Fe pairs at 4.24 Å and in none at 4.36 Å. The real crystal's pattern can be another.", "The remaining notes are on the crystal's structure and ground state.", "r²SCAN puts the magnetic metals Cr, Fe and Co too low in energy beside many of their compounds, so one that has been made can seem unstable, most of all where that element is among its competing phases.", "r²SCAN can give a metal moments that are too large, or that the real one lacks, and can choose the wrong order."], "values": {"is_altermagnet": true, "largest_spin_moment_within_a_sphere_μB": 2.55, "wave_type": "d", "mean_splitting_in_the_top_1_eV_of_filled_states_eV": 0.11, "mean_splitting_in_the_bottom_1_eV_of_empty_states_eV": 0.11, "largest_splitting_in_those_filled_states_eV": 0.665, "largest_spin_polarisation_of_a_current_percent": 39, "is_clearly_below_other_sorts_of_order": null, "best_other_order_less_best_altermagnet_meV_per_magnetic_atom": 37}, "structure": {"cell": {"a": 4.361, "c": 6.084}, "sites": [["Ti", "1a", 0, 0, 0], ["Ti", "1c", 0.5, 0.5, 0.5], ["Fe", "2g", 0, 0.5, 0.2613], ["Rh", "2g", 0, 0.5, 0.7321], ["In", "1b", 0.5, 0.5, 0], ["Ga", "1d", 0, 0, 0.5]], "relaxed_in": "r²SCAN", "starting_structure": "a calculated one from the Open Quantum Materials Database"}, "ground_state": {"method": "r²SCAN", "program": "dft", "energy_above_hull_meV_per_atom": 97, "magnetic_order": "antiferromagnetic"}, "notes_on_the_results": {"notes": ["It is an altermagnet, of d-wave type. No translation or inversion takes one spin's atoms to the other's, but a fourfold rotoinversion does. So the two spins' bands are split, with a sign that changes across two surfaces through Γ. Of the orders that were searched, the best that isn't an altermagnet lies 37 meV per Fe higher. The two oppose about the same shares of the near pairs of spins, so a list of orders by those shares may show them as one. An order that alternates from cell to cell is no altermagnet. For each of the 5 distinct ways to double the cell, the one that is most like this order was also run, with no atom moved from this order's own relaxed structure. The lowest of those, which alternates across the (110) planes, lies 48 meV per Fe higher. The energy that is given for the best other order counts the lowest of the doubled cells too.", "The splittings leave out spin–orbit coupling, and are between each band and the same band of the other spin at its k-point. A mean splitting is over a mesh of 1,009 k-points that is skewed to keep off the planes where symmetry allows no splitting. The largest splitting found in the top 1 eV of the filled states is 0.66 eV, between −0.23 and +0.43 eV from the Fermi level, at a point near k = (0.33, 0.03, 0.01). Bands are paired in order of energy, which understates a splitting where they cross. By BoltzTraP2, at 300 K and with one relaxation time for both spins, a current is polarised by up to 39%, one way along [0 1 0] and the other way along [1 0 0]. Here k is in the reciprocal axes of the conventional cell."]}, "run_times": {"this_property": ["r²SCAN single point with band energies (8 atoms, 768 k-points, bands at 504 k-points, spin-polarised): 60 s on 16 vCPUs (AMD EPYC).", "BoltzTraP2, band interpolation and Boltzmann transport for one spin (8 atoms, 6 bands, 288 irreducible k-points): 3 s on 16 vCPUs (AMD EPYC).", "r²SCAN single point (8 atoms, 432 k-points, spin-polarised): 40 s on 4 vCPUs (AMD EPYC).", "r²SCAN single point, 5 runs (16 atoms, spin-polarised): from 26 s to 1.8 min (both of those: 216 k-points) on 16 vCPUs, summing to 4.3 min.", "Together these used 89 vCPU-minutes."]}}